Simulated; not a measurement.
{"formula": "Ce3NS3", "space_group": "Pnma", "property": "band gap", "method": {"name": "HSE06, without phonons or spin–orbit coupling", "program": "dft", "known_error": "We have no test on such magnets, and in our tests on 44 magnetic insulators of 3d metals HSE06 missed the measured gap by 0.7 eV on average."}, "notes": ["Coordinates of k are in the reciprocal axes of the conventional cell.", "The remaining notes are on the crystal's structure and ground state.", "r²SCAN leaves the 4f electron of trivalent Ce at the Fermi level, which can make an insulator a metal. A partly filled 4f shell has several states in r²SCAN, and a calculation can end in one that is up to 0.1 eV per atom above the lowest.", "r²SCAN can give a metal moments that are too large, or that the real one lacks, and can choose the wrong order."], "caution": "The crystal's structure or ground state is in some doubt; see the notes after the results.", "structure": {"cell": {"a": 12.252, "b": 4.061, "c": 13.082}, "sites": [["Ce", "4c", 0.0394, 0.25, 0.1507], ["Ce", "4c", 0.0847, 0.25, 0.6268], ["Ce", "4c", 0.2242, 0.25, 0.8668], ["N", "4c", 0.0485, 0.25, 0.7976], ["S", "4c", 0.0812, 0.25, 0.3924], ["S", "4c", 0.2705, 0.25, 0.2003], ["S", "4c", 0.3623, 0.25, 0.499]], "relaxed_in": "r²SCAN", "starting_structure": "a calculated one from the Materials Project"}, "values": {"band_gap_eV": 1.32, "gap_type": "direct", "valence_top_at": "Γ", "conduction_bottom_at": "Γ", "least_direct_gap_eV": 1.32}, "ground_state": {"method": "r²SCAN", "program": "dft", "energy_above_hull_meV_per_atom": 0, "band_gap_eV": 0.0, "magnetic_order": "ferromagnetic", "kind_of_order_is_decided_in_this_method": false}, "notes_on_the_results": {"notes": ["Both edges belong to the majority spin.", "The valence bands are as high at the zone-boundary point k = (0, 0.5, 0.5), to within 0.01 eV.", "The structure was relaxed as a metal's, since r²SCAN leaves it no gap.", "The remaining notes are on the crystal's structure and ground state.", "The magnetic order is undecided, since the lowest states are too close to rank with confidence."]}, "run_times": {"this_property": ["HSE06 single point with band energies (28 atoms, 24 k-points, bands at 8 k-points, spin-polarised): 59 min on 32 vCPUs (AMD EPYC)."]}}